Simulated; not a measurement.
{"formula": "KCu4AsS4", "space_group": "P2_1", "property": "point defect", "of": {"defect": "As on Cu's site", "site": ["Cu", "2a", 0.4242, 0.1156, 0.8739]}, "method": {"name": "r²SCAN supercell at one k-point, searched from several starting structures in PBEsol, corrected for its size, and set against HSE06's band edges", "program": "VASP 6.6.1, with our DFT code for the band edges and the permittivity, and pydefect 0.10.1 for the correction"}, "notes": ["The remaining notes are on the crystal's structure and ground state.", "r²SCAN puts Cu's and Ag's filled d levels too high, so such a compound's gap is typically 0.6 to 1.1 eV too narrow, and can close."], "caution": "Some of these results are doubtful; see the notes after them.", "values": {"host_band_gap_eV": 2.25, "stable_charges": null, "transition_levels": [{"charges": "+2/0", "above_valence_band_eV": null, "below_conduction_band_eV": null}, {"charges": "0/-1", "above_valence_band_eV": 1.39, "below_conduction_band_eV": 0.85}, {"charges": "-1/-2", "above_valence_band_eV": 1.54, "below_conduction_band_eV": 0.7}], "formation_energy_with_fermi_level_at_valence_band_top_eV": {"+2": null, "0": 2.09, "-1": 3.49, "-2": 5.03}, "formation_energy_with_fermi_level_in_mid_gap_eV": 2.09, "growth_for_these_energies": {"favours_the_defect": "most", "chemical_potentials_from_elements_at_0_K_eV": {"As": -0.03, "Cu": -0.08}, "in_equilibrium_with": ["the phases into which the crystal would decompose, in its place", "solid Cu₉As₄S₁₂ (structure by analogy)", "solid CuAsS from the Materials Project", "solid KCu₂S₂ from the Materials Project", "solid KCu₃S₂ (structure by analogy)"]}, "unpaired_electrons": {"+2": 0, "0": 0, "-1": 1, "-2": 0}}, "structure": {"cell": {"a": 6.498, "b": 6.388, "c": 9.571, "beta": 102.97}, "sites": [["K", "2a", 0.1749, 0, 0.1363], ["Cu", "2a", 0.1347, 0.4907, 0.3889], ["Cu", "2a", 0.2065, 0.143, 0.5462], ["Cu", "2a", 0.4242, 0.1156, 0.8739], ["Cu", "2a", 0.48, 0.8543, 0.514], ["As", "2a", 0.3014, 0.6392, 0.7474], ["S", "2a", 0.0375, 0.4421, 0.6017], ["S", "2a", 0.1138, 0.9059, 0.8082], ["S", "2a", 0.3438, 0.4379, 0.9481], ["S", "2a", 0.4391, 0.622, 0.341]], "relaxed_in": "r²SCAN", "starting_structure": "a measured one from the Crystallography Open Database"}, "ground_state": {"method": "r²SCAN", "program": "our DFT code", "energy_above_hull_meV_per_atom": 21, "magnetic_order": "none"}, "notes_on_the_results": {"notes": ["Charges from +4 to −2 were calculated, in a supercell of 80 atoms whose images lie 12.1 Å apart. There, at one mean-value k-point, away from Γ, VASP relaxed 29 defect structures with PBEsol, and then, with r²SCAN, the best at each charge that the defect held. A relaxation stops, often at its first step in the second functional, once it is predicted to gain under 4 meV more in the first or 8 meV in the second, and that gain is counted. One that runs out of steps may have up to 50 meV left. The size correction (after Kumagai and Oba) uses a static permittivity of 9.0 to 13.6 by axis. Of three sites it is on the one that is lowest at a charge of +4, by 0.24 and 0.29 eV in PBEsol. Its other charges were started only there, and on another site its levels may differ. Of the four sites that Cu has, only three were calculated.", "Aligned by the mean electrostatic potential, HSE06's valence-band top lies 0.67 eV below r²SCAN's, and its conduction-band bottom 0.13 eV above r²SCAN's, whose gap is 1.44 eV with the supercell's settings. Unless it is said below, a deep level stays put while those edges move, so its depth changes by that edge's shift.", "It isn't clear whether one of its orbitals shifts with a band edge from r²SCAN to HSE06, which leaves its donor level (between 1.57 and 1.89 eV below the conduction-band bottom) unsettled.", "At a charge of +2, it has 3 S at 2.30 to 2.51 Å, where Cu had 4 S at 2.28 to 2.42 Å (of which 1 S is now 2.85 Å away). At a charge of 0, it has 2 S at 2.26 to 2.45 Å and 1 As at 2.61 Å, where Cu had 4 S at 2.28 to 2.42 Å (of which 2 S are now 2.80 to 3.43 Å away), and lies 0.7 Å off the site. At a charge of −1, with one unpaired electron and 49% of the atoms' spin on one As, it has 1 S at 2.19 Å and 1 As at 2.54 Å, where Cu had 4 S at 2.28 to 2.42 Å (of which 3 S are now 2.79 to 3.58 Å away), and lies 1.4 Å off the site. At a charge of −2, it has 1 S at 2.16 Å and 1 As at 2.44 Å, where Cu had 4 S at 2.28 to 2.42 Å (of which 3 S are now 2.91 to 3.96 Å away), and lies 1.7 Å off the site, and 2 S atoms have moved 0.6 to 0.7 Å away from the defect's site.", "These energies put the crystal 21 meV per atom above its competing phases of other formulas, which is within the functional's error, so it is taken as level with them, which narrows the chemical potentials' range or fixes them.", "At a charge of +2 the defect can capture an electron from the conduction-band bottom, which frees 1.24 eV. Its luminescence isn't settled, since its level (+2/+1) turns on whether one of its orbitals moves with a band edge, which is in doubt, so these numbers are only for information. The atoms then move, by 10.3 amu^½ Å in mass-weighted distance, and give 0.75 eV to phonons, so the emission peaks at 0.50 eV. Of that relaxation, 0.07 eV is the correction for the cell's size, mostly for the ions' polarisation beyond it. The motion and its forces are only those within the cell. By the forces that set off that motion, the phonons' mean energy is 17 meV, and so the Huang–Rhys factor is 43. That makes the band 0.27 eV wide at half its height in the cold, and 0.47 eV at 300 K. The two states' parabolas cross 0.08 eV up, which is the classical barrier to capture without light. Any error in HSE06's gap passes into these energies. This capture is at the level (+2/+1), 1.00 eV above the valence-band top and 1.24 eV below the conduction-band bottom. That isn't among the levels above, since the state at a charge of +1 seems to miss being stable by 0.32 eV (which isn't settled) where it comes nearest. In that state, with one unpaired electron and 48% of the atoms' spin on one As and one Cu, it has 3 S at 2.16 to 2.54 Å, where Cu had 4 S at 2.28 to 2.42 Å (of which 1 S is now 3.08 Å away), and lies 0.5 Å off the site, and one S atom has moved 1.2 Å off its site.", "Not every starting structure settled in the search for a distortion that traps an electron at a charge of +2, so a lower state at a charge of +1 may have been missed.", "This method gives each carrier all of its band edge's move from r²SCAN to HSE06, or none of it, though a carrier may really take a part. Carriers in a wide orbital are given all of it, which raises the calculated state by 0.7 eV at a charge of +1, and may be too much. So the energy at a charge of +1 turns on that, and isn't settled. That leaves the list of stable charges and the level (+2/0) unsettled.", "These further numbers aren't settled. At a charge of +1 the search for a trapped electron found one that is bound by 1.75 eV, but its level reached the gap's other edge, where this method can't follow it. The distortion that traps the electron costs 0.12 eV, so that its light would peak at 0.37 eV.", "These numbers aren't settled, and are only for information. The charges that came out stable are +2, 0, −1 and −2. With the Fermi level at the valence-band top, the formation energy came out at 0.73 eV at a charge of +2 and 1.74 eV at +1. Counted from the valence-band top, the runs put the level (+2/0) at 0.68 eV.", "The charge −1 is stable by only 0.08 eV, which is within this method's error, so it may not be stable at all. Only the nearest neighbours are listed, so longer bonds may be left out."], "on_the_method": {"known_error": "This sort of defect wasn't checked systematically, but donors' levels deeper than 0.1 eV were 0.4 eV from measured ones on average, and anion vacancies' 0.6 eV; formation energies were 0.5 eV off for Schottky and Frenkel pairs, nearly all in halides, and a like calculation of neutral oxygen vacancies was 0.8 eV off."}}, "run_times": {"this_property": ["Our DFT code, r²SCAN single point (20 atoms, 24 k-points): 24 s on 4 vCPUs (AMD EPYC).", "Our DFT code, HSE06 single point with band energies (20 atoms, 48 k-points, bands at 4 k-points): 4.7 min on 32 vCPUs (AMD EPYC).", "Our DFT code, r²SCAN single point with band energies (20 atoms, 48 k-points, bands at 4 k-points): 16 s on 4 vCPUs (AMD EPYC).", "Our DFT code, r²SCAN DFPT Γ-point phonons, permittivity and Born charges with their ground state (20 atoms, 60 k-points, further k-points of its own for the field's response): 3.3 min on 16 vCPUs (AMD EPYC).", "pydefect, finite-size charge corrections, 37 runs: 2 to 4 s each on 4 vCPUs, summing to 1.7 min.", "Its runs, timed or not, include those on the perfect crystal, and any on an element, but not those behind its hull of competing phases."]}}